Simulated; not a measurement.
{"formula": "Pb5Zr4TiO15", "space_group": "Cm", "property": "second-order optical susceptibility", "method": {"name": "r²SCAN perturbation theory to third order, for the electrons at low frequency with the ions held", "program": "The DFT code, with our own scripts for the figures over directions", "known_error": "In our tests on 17 crystals with gaps over 1.5 eV in r²SCAN, a main entry was typically 15% from the one measured with infrared light and at worst 3 times it, in NaNO₂, and small entries were far rougher."}, "notes": ["The response has local fields but no excitons, and keeps r²SCAN's own gap, which is about 3.5 eV on its k-mesh, though a mesh can miss the band edges.", "d is half of χ⁽²⁾, in Voigt's notation with x, y and z along a, b and c. Symmetry, and Kleinman's at low frequency, gives the entries that aren't listed, and all change sign in the inverted crystal.", "A powder's d is Kurtz and Perry's root mean square over orientations, which ignores phase matching. The largest d is a size, without its sign.", "Where a cation has a lone pair, as Pb, Bi and Sn can, r²SCAN can greatly overstate the polar distortion, as it did in PbTiO₃ and Sn₂P₂S₆.", "The tests that give the known error had no compound of Pb.", "The values leave out spin–orbit coupling.", "The remaining notes are on the crystal's structure and ground state.", "In a wide-gap oxide of Ti, V, Nb, Ta, Mo or W, the gap in r²SCAN is typically 0 to 15% below the measured edge of absorption, by our tests.", "With spin–orbit coupling a gap in r²SCAN is usually too narrow, so it needn't be nearer the real one than the gap without."], "structure": {"cell": {"a": 5.959, "b": 5.865, "c": 20.567, "beta": 90.74}, "sites": [["Pb", "2a", 0, 0, 0], ["Pb", "2a", 0.0004, 0, 0.204], ["Pb", "2a", -0.0019, 0, 0.7963], ["Pb", "2a", -0.0017, 0, 0.408], ["Pb", "2a", 0.9945, 0, 0.5936], ["Zr", "2a", 0.4425, 0, 0.704], ["Zr", "2a", 0.4457, 0, 0.315], ["Zr", "2a", 0.4443, 0, 0.9077], ["Zr", "2a", 0.4455, 0, 0.1115], ["Ti", "2a", 0.468, 0, 0.5099], ["O", "2a", 0.3956, 0, 0.6049], ["O", "2a", 0.4003, 0, 0.0126], ["O", "2a", 0.4, 0, 0.421], ["O", "2a", 0.3993, 0, 0.8088], ["O", "2a", 0.402, 0, 0.2165], ["O", "4b", 0.1554, 0.2525, 0.5147], ["O", "4b", 0.1613, 0.2368, 0.7122], ["O", "4b", 0.1637, 0.2364, 0.1196], ["O", "4b", 0.1655, 0.2375, 0.3231], ["O", "4b", 0.1624, 0.2363, 0.9157]], "relaxed_in": "r²SCAN", "starting_structure": "a calculated one from the Materials Project"}, "values": {"powder_d_pm_per_V": 4.91, "largest_d_with_pump_and_harmonic_polarised_alike_pm_per_V": 8.2, "light_polarised_for_that_d": "at θ = 45° from z and φ = 180° from x", "d_pm_per_V": {"d11": -6.14, "d13": -4.89, "d32": 2.87, "d33": 1.59, "d12": 1.5, "d31": 0.26}, "refractive_indices_for_light_polarised": {"at θ = 66° from z and φ = 180° from x": 2.298, "at θ = 24° from z and φ = 0° from x": 2.375, "along b": 2.384}, "miller_ratio_pm_per_V": 0.053}, "ground_state": {"method": "r²SCAN", "program": "dft", "energy_above_hull_meV_per_atom": 34, "magnetic_order": "none"}, "notes_on_the_results": {"notes": ["Miller's ratio is the powder's d over the cube of the mean linear susceptibility. The run bounds its own numerical error at 0.02 pm/V in an entry of d."]}, "run_times": {"this_property": ["r²SCAN DFPT Raman tensors and χ⁽²⁾ with their ground state (25 atoms, 16 k-points, 72-point k-mesh for the density and further k-points of its own for the field's response): 5.0 min on 16 vCPUs (AMD EPYC)."]}}